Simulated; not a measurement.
{"material": "amorphous SiO₂/largely crystalline HfO₂ with an oxide layer of 75% Mg and 25% Li", "family": "dipole layers between amorphous silica and largely crystalline hafnia", "design": {"dopant": "Mg", "codopant": "Li", "share": 25}, "added_cations_1e14_per_cm2": {"Li": 1.81, "Mg": 5.44}, "method": "Learned potentials made this structure. NEP89 quenched the two films, and PET-MAD relaxed them, and then, with every mass set to 25 u, melted the middle of the stack at 5000 K, held it at 3200 K for 4.5 ps, cooled it to 1400 K in 9 ps and then to 100 K, and relaxed it. r²SCAN at 500 eV (PAW, Γ point, dipole correction) then relaxed it for up to 12 steps, towards 0.12 eV/Å. Atoms tagged 0 stayed where the potentials put them, and those tagged 2 moved as one body. The undoped stacks' and crystalline oxides' values were calculated beforehand in the DFT code, with the same PAW files. A threshold shift is the vacuum step of a blank, which is the same stack with a layer of HfO₂, less this stack's.", "check_against_measurements": "This method missed its check: for six elements, differences between mean shifts were 0.32 V off, where 0.25 was allowed and predicting no change gives 0.44. That supports a large change's direction, and not its size. The other quantities are unchecked. No measured shift was compared for Li.", "limits": "There is no silicon channel, gate metal or fixed charge, and the layer was put at the interface by hand. The potentials have no explicit long-range electrostatics. PET-MAD's energies favour large dipoles more than r²SCAN's do, so it probably exaggerates differences between layers. The slab's free faces can set its gap. The melt's height is fixed by an assumed volume for each oxide, which the added thickness mostly repeats.", "note": "This is one small glass. Its step scatters from glass to glass by 0.6 to 1.2 V, depending on the layer, so only the mean of many is a prediction. A state's shares are as the DFT code divides it among the atoms, and another division would give other shares.", "zero_of_the_shifts": "The blank only adds HfO₂ to HfO₂, which should shift nothing, yet its vacuum step lies 0.26 ± 0.05 V from that of the stack with no layer, for an unknown cause. So the zero of these shifts is unsure by about that much, and those from the blank were mostly more negative than the measured ones.", "threshold_shift_of_all_cells_V": {"mean": -0.521, "standard_error": 0.086, "cells": 126, "mean_from_the_stack_with_no_layer": -0.262}, "r2SCAN": {"vacuum_step_hafnia_less_silica_eV": -1.751, "slab_gap_eV": 3.902, "highest_filled_state_shares": {"O": 0.94, "Si": 0.04, "Hf": 0.01, "Li": 0.01, "Mg": 0.01}, "lowest_empty_state_shares": {"O": 0.48, "Si": 0.01, "Hf": 0.4, "Li": 0.01, "Mg": 0.11}, "threshold_shift_V": 0.983, "largest_force_left_eV_per_angstrom": 0.591, "dopants": {"Li": {"effective_coordination_number": 3.54, "oxygen_bond_angstrom": 1.97, "share_of_its_oxygens_on_Si": 0.5, "share_of_its_oxygens_on_Hf": 0.5}, "Mg": {"effective_coordination_number": 3.86, "oxygen_bond_angstrom": 2.009, "share_of_its_oxygens_on_Si": 0.6, "share_of_its_oxygens_on_Hf": 0.6}}, "Si_O_Si_bridges": 40, "oxygens_on_one_Si": 16, "O_O_bonds": 0}, "structure_from_the_learned_potentials": {"cell_angstrom": [10.5, 10.5, 28.0], "elements": "O Si Si O O Si Si O O Si O O O O O O Si Si O O O O O Si O O O O O Si O O Si Si Si O O O O O Si O Si O O Si O Si O O O O O O Si Si Si O Si O Si O O O O O Si Si Si O O O O O Hf O O O O O Hf O Hf O Hf O O O O Hf O O O O O Hf O Hf Hf O Hf O O Hf Hf O O O O Hf O O Hf O O Hf Hf O Hf Hf O Hf Hf O O O Hf O O O O Hf O Hf O O Hf Hf O O O O O O Li Mg Mg Mg O Li O Mg Mg Mg O O O O O", "tags": "100010010110110111110011000011111010011100101100100110011100101100100111222212212121221211222221122221211212112212211212111111212112211222111111111111111111111", "positions_angstrom": [[1.998, 2.354, 10.97], [0.858, 0.258, 6.612], [0.683, 7.931, 6.264], [0.767, 7.976, 7.894], [6.063, 9.152, 12.254], [5.648, 7.048, 6.518], [1.409, 3.101, 6.677], [9.248, 10.494, 14.86], [6.904, 7.275, 5.466], [5.211, 3.628, 12.592], [10.201, 3.383, 15.354], [8.52, 2.298, 8.139], [4.931, 2.51, 11.479], [4.383, 0.015, 10.772], [2.857, 6.079, 7.984], [1.48, 10.137, 16.628], [5.5, 9.024, 13.777], [4.88, 1.482, 10.254], [0.436, 5.336, 9.335], [1.84, 9.107, 10.286], [10.346, 3.455, 6.418], [1.143, 9.414, 5.73], [5.09, 2.972, 14.034], [10.041, 9.131, 14.58], [4.306, 6.373, 5.862], [8.108, 4.556, 6.918], [7.948, 8.412, 7.551], [8.141, 2.042, 5.666], [9.778, 8.223, 15.92], [7.58, 2.417, 9.428], [8.555, 1.654, 10.547], [2.218, 6.497, 10.678], [7.911, 5.296, 12.435], [8.178, 8.204, 5.93], [5.31, 9.097, 10.824], [1.36, 10.481, 8.134], [1.685, 6.778, 5.736], [3.776, 1.904, 9.161], [6.362, 9.262, 9.573], [4.062, 4.799, 12.474], [8.206, 0.493, 6.22], [6.148, 6.028, 7.666], [8.773, 8.048, 11.959], [6.993, 0.261, 7.314], [0.199, 0.773, 11.818], [2.967, 5.334, 13.599], [1.627, 2.932, 8.264], [8.802, 3.104, 6.743], [9.855, 7.336, 10.94], [5.395, 8.51, 7.248], [6.852, 3.969, 9.169], [9.996, 9.913, 9.573], [4.398, 7.828, 10.848], [9.749, 0.4, 6.734], [2.838, 5.842, 6.39], [2.569, 2.902, 9.57], [9.651, 5.882, 10.183], [9.123, 4.87, 11.395], [6.639, 9.308, 7.983], [1.596, 1.596, 6.044], [9.473, 0.29, 10.87], [2.412, 4.269, 6.104], [7.606, 6.881, 12.049], [6.285, 1.477, 9.52], [9.667, 7.594, 5.74], [8.064, 9.692, 5.225], [2.07, 5.668, 9.384], [0.899, 9.18, 8.985], [7.376, 5.182, 8.235], [8.439, 6.032, 9.114], [3.352, 9.007, 18.465], [3.07, 4.403, 9.753], [4.613, 6.6, 20.964], [4.283, 8.35, 22.775], [3.135, 10.1, 22.349], [7.092, 4.85, 22.728], [7.051, 5.935, 16.462], [9.536, 8.353, 22.772], [7.135, 10.104, 20.769], [2.19, 3.275, 16.675], [0.471, 1.35, 21.242], [5.951, 7.639, 14.538], [5.728, 4.85, 21.25], [8.406, 7.711, 18.346], [3.138, 3.1, 22.346], [1.84, 4.856, 22.725], [3.179, 1.2, 18.626], [7.141, 6.594, 20.767], [6.616, 4.355, 12.208], [4.733, 10.458, 18.071], [4.611, 3.1, 20.956], [4.609, 10.103, 20.964], [9.862, 6.604, 20.959], [1.838, 1.35, 22.715], [9.535, 4.856, 22.775], [1.659, 10.274, 18.572], [8.257, 5.279, 14.024], [8.391, 6.601, 22.352], [5.726, 1.352, 21.254], [9.533, 1.346, 22.77], [8.389, 3.101, 22.357], [2.639, 6.853, 13.43], [1.885, 3.104, 20.762], [2.14, 3.252, 18.755], [1.102, 4.674, 15.767], [7.141, 3.101, 20.771], [0.559, 4.441, 19.053], [9.861, 3.104, 20.967], [0.58, 1.466, 19.106], [7.533, 0.629, 15.574], [9.855, 10.1, 20.954], [7.094, 8.35, 22.721], [8.431, 4.13, 15.866], [1.885, 10.098, 20.762], [1.89, 6.6, 20.762], [6.437, 3.108, 18.524], [6.579, 6.705, 18.382], [4.28, 1.355, 22.775], [2.539, 10.298, 14.955], [3.137, 6.599, 22.35], [3.272, 4.84, 18.957], [3.918, 2.664, 15.592], [2.977, 6.757, 18.602], [4.683, 6.772, 17.542], [7.478, 2.524, 15.263], [1.677, 6.451, 17.143], [0.476, 4.854, 21.248], [8.218, 3.341, 17.78], [1.842, 8.352, 22.719], [6.893, 10.421, 17.326], [4.145, 0.63, 16.186], [8.389, 10.1, 22.351], [7.092, 1.355, 22.73], [10.218, 7.265, 17.564], [5.922, 8.516, 19.106], [4.282, 4.846, 22.77], [0.475, 8.354, 21.244], [5.724, 8.352, 21.25], [2.444, 1.627, 14.244], [6.261, 10.264, 14.471], [6.058, 4.934, 19.168], [5.812, 1.31, 19.186], [3.596, 5.0, 15.115], [1.016, 9.335, 14.01], [4.113, 5.976, 10.859], [5.08, 6.24, 15.714], [7.859, 7.056, 14.893], [7.634, 9.512, 18.917], [9.172, 8.102, 13.571], [9.724, 3.084, 18.947], [5.183, 3.133, 17.024], [1.204, 2.472, 12.856], [1.942, 0.415, 10.889], [2.623, 7.923, 11.791], [9.867, 5.564, 16.525], [8.577, 9.606, 11.605], [1.614, 4.368, 13.727], [3.896, 9.29, 13.833], [0.683, 8.39, 19.005]]}, "structure_after_r2SCAN": {"cell_angstrom": [10.5, 10.5, 28.0], "elements": "O Si Si O O Si Si O O Si O O O O O O Si Si O O O O O Si O O O O O Si O O Si Si Si O O O O O Si O Si O O Si O Si O O O O O O Si Si Si O Si O Si O O O O O Si Si Si O O O O O Hf O O O O O Hf O Hf O Hf O O O O Hf O O O O O Hf O Hf Hf O Hf O O Hf Hf O O O O Hf O O Hf O O Hf Hf O Hf Hf O Hf Hf O O O Hf O O O O Hf O Hf O O Hf Hf O O O O O O Li Mg Mg Mg O Li O Mg Mg Mg O O O O O", "tags": "100010010110110111110011000011111010011100101100100110011100101100100111222212212121221211222221122221211212112212211212111111212112211222111111111111111111111", "positions_angstrom": [[1.852, 2.353, 11.054], [0.858, 0.258, 6.612], [0.683, 7.931, 6.264], [0.767, 7.976, 7.894], [6.109, 8.803, 12.166], [5.648, 7.048, 6.518], [1.409, 3.101, 6.677], [9.779, 10.557, 14.61], [6.904, 7.275, 5.466], [5.604, 3.748, 12.402], [10.9, 3.58, 14.923], [8.52, 2.298, 8.139], [5.044, 2.666, 11.361], [4.606, 0.061, 10.992], [2.857, 6.079, 7.984], [1.934, 9.988, 16.408], [6.002, 9.014, 13.748], [4.881, 1.483, 10.278], [0.505, 5.321, 9.085], [1.81, 9.174, 10.309], [10.346, 3.455, 6.418], [1.143, 9.414, 5.73], [5.523, 3.111, 13.855], [10.567, 9.257, 14.108], [4.306, 6.373, 5.862], [8.108, 4.556, 6.918], [7.948, 8.412, 7.551], [8.141, 2.042, 5.666], [10.424, 8.244, 15.405], [7.497, 2.405, 9.362], [8.391, 1.63, 10.508], [2.214, 6.409, 10.652], [8.306, 5.3, 12.297], [8.178, 8.204, 5.93], [5.354, 9.084, 10.79], [1.36, 10.481, 8.134], [1.685, 6.778, 5.736], [3.635, 1.746, 9.32], [6.386, 9.304, 9.551], [4.643, 5.085, 12.307], [8.206, 0.493, 6.22], [6.148, 6.028, 7.666], [8.954, 8.066, 11.678], [6.993, 0.261, 7.314], [-0.086, 0.684, 11.879], [3.542, 5.587, 13.426], [1.627, 2.932, 8.264], [8.802, 3.104, 6.743], [9.998, 7.423, 10.588], [5.395, 8.51, 7.248], [6.852, 3.969, 9.169], [9.987, 9.968, 9.525], [4.346, 7.916, 10.587], [9.749, 0.4, 6.734], [2.838, 5.842, 6.39], [2.477, 2.821, 9.633], [9.793, 5.912, 9.971], [9.494, 4.914, 11.249], [6.639, 9.308, 7.983], [1.596, 1.596, 6.044], [9.32, 0.283, 10.786], [2.412, 4.269, 6.104], [7.893, 6.851, 11.934], [6.168, 1.515, 9.371], [9.667, 7.594, 5.74], [8.064, 9.692, 5.225], [2.109, 5.585, 9.345], [0.899, 9.18, 8.985], [7.376, 5.182, 8.235], [8.458, 6.026, 9.069], [4.006, 9.123, 18.206], [3.07, 4.308, 9.758], [5.309, 6.738, 20.658], [4.979, 8.488, 22.469], [3.83, 10.238, 22.043], [7.787, 4.988, 22.423], [7.743, 5.941, 16.289], [10.232, 8.491, 22.466], [7.83, 10.242, 20.464], [2.791, 3.436, 16.413], [1.166, 1.488, 20.937], [6.716, 7.783, 14.551], [6.423, 4.988, 20.945], [9.096, 7.919, 17.933], [3.833, 3.238, 22.041], [2.535, 4.994, 22.419], [3.831, 1.325, 18.333], [7.836, 6.732, 20.462], [7.097, 4.264, 12.062], [5.403, 10.557, 17.806], [5.306, 3.238, 20.65], [5.305, 10.241, 20.659], [10.557, 6.742, 20.654], [2.534, 1.488, 22.409], [10.231, 4.994, 22.47], [2.318, 10.39, 18.32], [8.768, 5.36, 13.844], [9.086, 6.739, 22.046], [6.421, 1.491, 20.948], [10.229, 1.484, 22.465], [9.084, 3.24, 22.052], [3.033, 7.046, 13.276], [2.581, 3.242, 20.457], [2.854, 3.384, 18.473], [1.805, 4.929, 15.56], [7.836, 3.239, 20.465], [1.261, 4.552, 18.742], [10.557, 3.242, 20.661], [1.246, 1.581, 18.808], [8.054, 0.758, 15.169], [10.55, 10.239, 20.648], [7.79, 8.488, 22.415], [9.12, 4.209, 15.598], [2.581, 10.236, 20.456], [2.585, 6.738, 20.457], [7.102, 3.223, 18.205], [7.296, 6.833, 18.123], [4.975, 1.493, 22.469], [3.035, 10.316, 14.807], [3.833, 6.738, 22.044], [3.969, 4.979, 18.672], [4.435, 2.659, 15.397], [3.673, 6.899, 18.35], [5.394, 6.899, 17.346], [8.118, 2.665, 14.922], [2.356, 6.654, 16.881], [1.172, 4.993, 20.942], [8.9, 3.362, 17.475], [2.538, 8.49, 22.414], [7.461, 10.567, 16.939], [4.68, 0.696, 15.96], [9.084, 10.238, 22.045], [7.787, 1.493, 22.424], [10.935, 7.541, 17.166], [6.617, 8.684, 18.801], [4.977, 4.984, 22.464], [1.17, 8.492, 20.938], [6.419, 8.49, 20.945], [2.906, 1.679, 14.15], [6.784, 10.404, 14.036], [6.77, 5.045, 18.877], [6.509, 1.424, 18.884], [4.158, 5.315, 14.942], [1.554, 9.558, 13.545], [4.246, 6.072, 10.62], [5.779, 6.309, 15.541], [8.594, 7.154, 14.75], [8.29, 9.695, 18.548], [9.681, 8.221, 13.153], [10.427, 3.185, 18.64], [5.79, 3.189, 16.762], [1.475, 2.75, 13.114], [1.646, 0.406, 11.131], [2.64, 7.949, 11.588], [10.528, 5.727, 16.303], [8.427, 9.535, 11.385], [2.275, 4.543, 13.555], [4.463, 9.15, 14.201], [1.317, 8.545, 18.75]]}, "run_times": ["melt and quench of 2 cells with the learned potential PET-MAD, 64 runs (159 atoms): 2,486 to 4,878 s each on 4 vCPUs (AMD EPYC, Intel Xeon).", "r²SCAN relaxation, 127 runs (159 atoms): 87 to 1,360 s each on 16 vCPUs (AMD EPYC, Intel Xeon).", "HSE06 single point, 4 runs (159 atoms): 569 to 758 s each on 16 vCPUs (Intel Xeon)."]}